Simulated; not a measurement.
{"formula": "Y2NS", "space_group": "R-3m", "property": "plasma frequency and Fermi velocity", "method": {"name": "r²SCAN", "program": "The DFT code and BoltzTraP2 26.3.1", "known_error": "In our tests on 28 metals, its plasma frequencies missed the measured ones by 13% in the median and were mostly too high, most of all in the magnets Fe and FeSn, at 1.7 and 2.6 times the measured."}, "notes": ["BoltzTraP2 interpolated the bands from 290 irreducible k-points. The sums over the Fermi surface are at 300 K, without spin–orbit coupling. The plasma frequency is Drude's, unscreened. All electrons are taken to have one mean free path λ, which isn't calculated. Correlations that make electrons heavier are left out."], "structure": {"cell": {"a": 3.626, "c": 18.68}, "sites": [["Y", "6c", 0, 0, 0.2636], ["N", "3a", 0, 0, 0], ["S", "3b", 0, 0, 0.5]], "relaxed_in": "r²SCAN", "starting_structure": "a calculated one from the Alexandria database"}, "values": {"plasma_frequency_eV": 4.49, "rms_fermi_velocity_1e5_m_per_s": 6.64, "resistivity_times_mean_free_path_1e-16_ohm_m2": 16.8, "lowest_plasma_frequency_eV": 3.97, "highest_plasma_frequency_eV": 4.73, "resistivity_times_mean_free_path_along_best_axis_1e-16_ohm_m2": 15.4, "resistivity_times_mean_free_path_along_worst_axis_1e-16_ohm_m2": 20.6}, "ground_state": {"method": "r²SCAN", "program": "dft", "energy_above_hull_meV_per_atom": 9, "magnetic_order": "none"}, "notes_on_the_results": {"notes": ["The plasma frequency is 4.73 eV in the ab plane and 3.97 along c, with a root mean square of 4.49. On their own k-mesh, these sums have 0.31 states per eV and atom at the Fermi level.", "The resistivity times λ is 15.4 × 10⁻¹⁶ Ω m² in the ab plane and 20.6 along c, with a harmonic mean of 16.8."]}, "run_times": {"this_property": ["r²SCAN single point with band energies, 3 runs (4 atoms, 784 k-points): from 8 s (bands at 290 k-points) to 12 s (bands at 132 k-points) on 4 vCPUs (AMD EPYC), summing to 29 s.", "BoltzTraP2, band interpolation and Boltzmann transport, 2 runs (4 atoms, 1 band): 7 s (132 irreducible k-points) and 7 s (290 irreducible k-points) on 4 vCPUs (AMD EPYC).", "Together these used 2.9 vCPU-minutes."]}}